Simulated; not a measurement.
{"series": "The ions of MoClX2, in the gas", "what_changes": "the ligand X", "about": "These values are gathered from the members' own records, and the series may have further members that aren't given here. A pair of members is compared in the methods that have both. The methods disagree on it if two put it in opposite orders, each by more than any stated margin, and it's otherwise too close to tell if one is within that margin. Signs are counted likewise. A percentage is null where the mean size is within the margin. Agreement between methods doesn't show that they're right.", "quantities": [{"quantity": "the vertical ionisation energy, in eV", "methods_and_checks": ["Single points in PySCF, in a triple-zeta basis with diffuse functions (quadruple zeta for CCSD(T)), on ωB97X-D3(BJ) structures, with a shared spin–orbit shift and, unless the value is vertical, zero-point energy. A member may never have been made. The check that follows covers only the members that are marked as within it. On 24 measured vertical ionisation energies of transition metals' compounds (d⁰ and d¹⁰ halides and oxides, metallocenes and two carbonyls), ωB97M-V is off by a mean of 0.22 eV (2.3%), which passes the limit of 5% that was set beforehand, as do its trends."], "members": [{"member": "MoCp2Cl (X = Cp)", "note": "In ωB97M-V, MoCp2Cl⁺ at the neutral's structure is a mixture of spins (⟨S²⟩ is 0.29, against 0.00 for a pure singlet), and no energy is corrected for that.", "ωB97M-V": 6.38, "PBE0-D3(BJ)": 6.3, "r²SCAN-D4": 6.23, "B2GP-PLYP-D3(BJ)": 6.31}, {"member": "MoH2Cl (X = H)", "ωB97M-V": 8.97, "PBE0-D3(BJ)": 8.97, "r²SCAN-D4": 8.91, "B2GP-PLYP-D3(BJ)": 8.91, "CCSD(T)": 8.92}, {"member": "MoF2Cl (X = F)", "ωB97M-V": 9.68, "PBE0-D3(BJ)": 9.65, "r²SCAN-D4": 9.36, "B2GP-PLYP-D3(BJ)": 9.54, "CCSD(T)": 9.61}, {"member": "MoClBr2 (X = Br)", "ωB97M-V": 9.1, "PBE0-D3(BJ)": 8.92, "r²SCAN-D4": 8.64, "B2GP-PLYP-D3(BJ)": 8.73, "CCSD(T)": 8.85}], "agreement": {"margin": 0.05, "all methods": {"on_each_member's_sign": {"agree": 4, "disagree": 0}, "on_each_pair's_order": {"agree": 5, "disagree": 1}}, "PBE0-D3(BJ) against ωB97M-V": {"on_each_member's_sign": {"agree": 4, "disagree": 0}, "on_each_pair's_order": {"agree": 5, "disagree": 0, "too_close_to_tell": 1}, "mean_difference": -0.0725, "mean_absolute_difference_as_percent_of_the_mean_size": 0.8, "mean_absolute_difference_in_changes_between_members_as_percent_of_their_mean_size": 5.9}, "r²SCAN-D4 against ωB97M-V": {"on_each_member's_sign": {"agree": 4, "disagree": 0}, "on_each_pair's_order": {"agree": 5, "disagree": 1}, "mean_difference": -0.247, "mean_absolute_difference_as_percent_of_the_mean_size": 2.9, "mean_absolute_difference_in_changes_between_members_as_percent_of_their_mean_size": 13.7}, "B2GP-PLYP-D3(BJ) against ωB97M-V": {"on_each_member's_sign": {"agree": 4, "disagree": 0}, "on_each_pair's_order": {"agree": 5, "disagree": 1}, "mean_difference": -0.16, "mean_absolute_difference_as_percent_of_the_mean_size": 1.9, "mean_absolute_difference_in_changes_between_members_as_percent_of_their_mean_size": 10.0}, "CCSD(T) against ωB97M-V": {"on_each_member's_sign": {"agree": 3, "disagree": 0}, "on_each_pair's_order": {"agree": 2, "disagree": 1}, "mean_difference": -0.123, "mean_absolute_difference_as_percent_of_the_mean_size": 1.3, "mean_absolute_difference_in_changes_between_members_as_percent_of_their_mean_size": 28.2}}}, {"quantity": "the adiabatic ionisation energy, in eV", "methods_and_checks": ["Single points in PySCF, in a triple-zeta basis with diffuse functions (quadruple zeta for CCSD(T)), on ωB97X-D3(BJ) structures, with a shared spin–orbit shift and, unless the value is vertical, zero-point energy. A member may never have been made. Each ion has the lowest form that any start reached. Other isomers weren't searched for, and may lie lower. The check that follows covers only the members that are marked as within it. On 23 measured adiabatic ionisation energies of transition metals' compounds (small oxides, carbonyls, Cp compounds and three monofluorides), ωB97M-V is off by a mean of 0.22 eV (2.9%), which passes the limit of 5% that was set beforehand, as do its trends."], "members": [{"member": "MoCp2Cl (X = Cp)", "note": "The methods disagree on the spin of MoCp2Cl⁺: the triplet is lower in PBE0-D3(BJ) and r²SCAN-D4, by up to 0.03 eV. The relaxed MoCp2Cl⁺ is taken as the singlet in every method.", "ωB97M-V": 6.29, "PBE0-D3(BJ)": 6.24, "r²SCAN-D4": 6.22, "B2GP-PLYP-D3(BJ)": 6.07}, {"member": "MoH2Cl (X = H)", "note": "MoH2Cl⁺ has 1 new H–H contact at a bonding distance (0.78 Å). So this value isn't comparable with an intact ion's.", "ωB97M-V": 8.04, "PBE0-D3(BJ)": 8.05, "r²SCAN-D4": 8.21, "B2GP-PLYP-D3(BJ)": 7.99, "CCSD(T)": 8.05}, {"member": "MoF2Cl (X = F)", "ωB97M-V": 9.28, "PBE0-D3(BJ)": 9.24, "r²SCAN-D4": 9.04, "B2GP-PLYP-D3(BJ)": 9.18, "CCSD(T)": 9.25}, {"member": "MoClBr2 (X = Br)", "ωB97M-V": 8.92, "PBE0-D3(BJ)": 8.74, "r²SCAN-D4": 8.54, "B2GP-PLYP-D3(BJ)": 8.58, "CCSD(T)": 8.74}], "agreement": {"margin": 0.05, "all methods": {"on_each_member's_sign": {"agree": 4, "disagree": 0}, "on_each_pair's_order": {"agree": 6, "disagree": 0}}, "PBE0-D3(BJ) against ωB97M-V": {"on_each_member's_sign": {"agree": 4, "disagree": 0}, "on_each_pair's_order": {"agree": 6, "disagree": 0}, "mean_difference": -0.065, "mean_absolute_difference_as_percent_of_the_mean_size": 0.9, "mean_absolute_difference_in_changes_between_members_as_percent_of_their_mean_size": 5.9}, "r²SCAN-D4 against ωB97M-V": {"on_each_member's_sign": {"agree": 4, "disagree": 0}, "on_each_pair's_order": {"agree": 6, "disagree": 0}, "mean_difference": -0.13, "mean_absolute_difference_as_percent_of_the_mean_size": 2.6, "mean_absolute_difference_in_changes_between_members_as_percent_of_their_mean_size": 18.5}, "B2GP-PLYP-D3(BJ) against ωB97M-V": {"on_each_member's_sign": {"agree": 4, "disagree": 0}, "on_each_pair's_order": {"agree": 6, "disagree": 0}, "mean_difference": -0.177, "mean_absolute_difference_as_percent_of_the_mean_size": 2.2, "mean_absolute_difference_in_changes_between_members_as_percent_of_their_mean_size": 10.1}, "CCSD(T) against ωB97M-V": {"on_each_member's_sign": {"agree": 3, "disagree": 0}, "on_each_pair's_order": {"agree": 3, "disagree": 0}, "mean_difference": -0.0667, "mean_absolute_difference_as_percent_of_the_mean_size": 0.8, "mean_absolute_difference_in_changes_between_members_as_percent_of_their_mean_size": 15.3}}}, {"quantity": "the adiabatic electron affinity, in eV", "methods_and_checks": ["Single points in PySCF, in a triple-zeta basis with diffuse functions (quadruple zeta for CCSD(T)), on ωB97X-D3(BJ) structures, with a shared spin–orbit shift and, unless the value is vertical, zero-point energy. A member may never have been made. Each ion has the lowest form that any start reached. Other isomers weren't searched for, and may lie lower. The check that follows covers only the members that are marked as within it. On 36 measured adiabatic electron affinities of transition metals' compounds (mostly oxides and carbonyls, with only two halides), ωB97M-V is off by a mean of 0.20 eV (9.8%), which passes the limit of 12% that was set beforehand, as do its trends."], "members": [{"member": "MoCp2Cl (X = Cp)", "ωB97M-V": 1.04, "PBE0-D3(BJ)": 1.03, "r²SCAN-D4": 1.04, "B2GP-PLYP-D3(BJ)": 1.2}, {"member": "MoH2Cl (X = H)", "ωB97M-V": 1.96, "PBE0-D3(BJ)": 1.93, "r²SCAN-D4": 1.88, "B2GP-PLYP-D3(BJ)": 1.9, "CCSD(T)": 2.03}, {"member": "MoF2Cl (X = F)", "ωB97M-V": 1.69, "PBE0-D3(BJ)": 1.65, "r²SCAN-D4": 1.61, "B2GP-PLYP-D3(BJ)": 1.68, "CCSD(T)": 1.74}, {"member": "MoClBr2 (X = Br)", "ωB97M-V": 2.7, "PBE0-D3(BJ)": 2.55, "r²SCAN-D4": 2.45, "B2GP-PLYP-D3(BJ)": 2.52, "CCSD(T)": 2.65}], "agreement": {"margin": 0.05, "all methods": {"on_each_member's_sign": {"agree": 4, "disagree": 0}, "on_each_pair's_order": {"agree": 6, "disagree": 0}}, "PBE0-D3(BJ) against ωB97M-V": {"on_each_member's_sign": {"agree": 4, "disagree": 0}, "on_each_pair's_order": {"agree": 6, "disagree": 0}, "mean_difference": -0.0575, "mean_absolute_difference_as_percent_of_the_mean_size": 3.1, "mean_absolute_difference_in_changes_between_members_as_percent_of_their_mean_size": 8.2}, "r²SCAN-D4 against ωB97M-V": {"on_each_member's_sign": {"agree": 4, "disagree": 0}, "on_each_pair's_order": {"agree": 6, "disagree": 0}, "mean_difference": -0.102, "mean_absolute_difference_as_percent_of_the_mean_size": 5.5, "mean_absolute_difference_in_changes_between_members_as_percent_of_their_mean_size": 14.3}, "B2GP-PLYP-D3(BJ) against ωB97M-V": {"on_each_member's_sign": {"agree": 4, "disagree": 0}, "on_each_pair's_order": {"agree": 6, "disagree": 0}, "mean_difference": -0.0225, "mean_absolute_difference_as_percent_of_the_mean_size": 5.5, "mean_absolute_difference_in_changes_between_members_as_percent_of_their_mean_size": 20.4}, "CCSD(T) against ωB97M-V": {"on_each_member's_sign": {"agree": 3, "disagree": 0}, "on_each_pair's_order": {"agree": 3, "disagree": 0}, "mean_difference": 0.0233, "mean_absolute_difference_as_percent_of_the_mean_size": 2.7, "mean_absolute_difference_in_changes_between_members_as_percent_of_their_mean_size": 11.9}}}, {"quantity": "the peak of the total cross section for ionisation by electrons, in Å²", "methods_and_checks": ["The binary-encounter-Bethe (BEB) model, on PySCF's Hartree–Fock orbitals with its threshold moved to DFT's ionisation energy, or on G₀W₀'s levels from ωB97X-D3(BJ). Both have core potentials beyond Ne. On 1 measured peak cross section of a transition metal's compound, BEB on Hartree–Fock's levels is off by 0.30 Å² (2.0%), but that is too few to judge."], "members": [{"member": "MoCp2Cl (X = Cp)", "BEB on Hartree–Fock's levels": 29.8, "BEB on G₀W₀'s levels": 35.0}, {"member": "MoH2Cl (X = H)", "BEB on Hartree–Fock's levels": 8.99, "BEB on G₀W₀'s levels": 10.3}, {"member": "MoF2Cl (X = F)", "BEB on Hartree–Fock's levels": 8.72, "BEB on G₀W₀'s levels": 10.4}, {"member": "MoClBr2 (X = Br)", "BEB on Hartree–Fock's levels": 14.6, "BEB on G₀W₀'s levels": 17.0}], "agreement": {"BEB on G₀W₀'s levels against BEB on Hartree–Fock's levels": {"on_each_member's_sign": {"agree": 4, "disagree": 0}, "on_each_pair's_order": {"agree": 5, "disagree": 1}, "mean_difference": 2.65, "mean_absolute_difference_as_percent_of_the_mean_size": 17.1, "mean_absolute_difference_in_changes_between_members_as_percent_of_their_mean_size": 18.0}}}, {"quantity": "the mean static electronic polarisability, in Å³", "methods_and_checks": ["ωB97M-V without its VV10 term, in PySCF, with all electrons in x2c-TZVPPall and diffuse functions. The polarisability is the electronic part alone, from the dipole in small static fields. The check that follows covers only the members that are marked as within it. On 16 measured polarisabilities (of hydrides, halides, three metallocenes and OsO4), ωB97M-V is off by a mean of 0.31 Å³ (3.6%), which passes the limit of 6% that was set beforehand, as do its trends."], "members": [{"member": "MoCp2Cl (X = Cp)", "ωB97M-V": 22.4}, {"member": "MoH2Cl (X = H)", "ωB97M-V": 9.13}, {"member": "MoF2Cl (X = F)", "ωB97M-V": 7.6}, {"member": "MoClBr2 (X = Br)", "ωB97M-V": 14.9}]}]}